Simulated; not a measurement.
{"formula": "RbK5Cl6", "space_group": "C2/m", "property": "Bader charges", "method": {"name": "r²SCAN+rVV10, with Bader's analysis of the density", "program": "our DFT code", "known_error": "In our tests on over 100 crystals, our DFT code's and VASP's mean charges of an element differed by 0.01 e in the median, and by about 0.3 e at most, in perchlorates, where our DFT code's match a calculation with all the electrons."}, "notes": ["A Bader charge is not an oxidation state: in a salt it's usually smaller, and in an alloy it also counts how the atoms share the space.", "Our own script averages the atoms' charges, and gives any maximum of the density on a bond between two like atoms of a non-metal or metalloid to those atoms.", "The remaining notes are on the crystal's structure and ground state.", "The gap of a halide in r²SCAN+rVV10 is typically 25 to 35% too narrow, by our tests."], "structure": {"cell": {"a": 7.703, "b": 13.339, "c": 7.701, "beta": 109.5}, "sites": [["Rb", "2a", 0, 0, 0], ["K", "2d", 0, 0.5, 0.5], ["K", "4g", 0, 0.3331, 0], ["K", "4h", 0, 0.1653, 0.5], ["Cl", "4i", 0.2566, 0, 0.7452], ["Cl", "8j", 0.2444, 0.3293, 0.7456]], "relaxed_in": "r²SCAN+rVV10", "starting_structure": "a calculated one from the Alexandria database"}, "values": {"mean_charges_e": {"Rb": 0.84, "K": 0.85, "Cl": -0.85}, "mean_basin_volumes_Å3": {"Rb": 27.8, "K": 21.5, "Cl": 39.4}}, "ground_state": {"method": "r²SCAN+rVV10", "program": "our DFT code", "energy_above_hull_meV_per_atom": 4, "magnetic_order": "none"}, "run_times": {"this_property": ["Our DFT code, r²SCAN+rVV10 single point with Bader charges (12 atoms, 5×5×5 k-mesh): 12 s on 16 vCPUs (Intel Xeon)."]}}